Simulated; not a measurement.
{"formula": "YSc2", "space_group": "R-3m", "property": "magnetic ground state among collinear orders", "method": {"name": "r²SCAN", "program": "dft", "known_error": "On metals with no moment on V to Ni or in an f shell in our tests, it told rightly whether a magnet has a net moment or is an antiferromagnet in 4 of 7, gave moments to 7 of 18 that have no magnetic order, and made weak magnets' moments several times too large. Its competing phases and elements may have used any of our builds. Put on one zero, their energies agreed within 0.13 meV per atom in nine of ten, but about one magnetic run in fifty ended in another state."}, "notes": ["The moments are spins alone, and a site's is that within a sphere whose radius is about 0.4 of its atom's shortest bond.", "r²SCAN can give a metal moments that are too large, or that the real one lacks, and can choose the wrong order."], "caution": "Some of these results are doubtful; see the notes after them.", "structure": {"cell": {"a": 3.406, "c": 24.692}, "sites": [["Y", "3a", 0, 0, 0], ["Sc", "6c", 0, 0, 0.2197]], "relaxed_in": "r²SCAN", "starting_structure": "a calculated one, made by putting other elements into a structure from the Materials Project or the Crystallography Open Database and relaxing it with the learned potential PET-OMat"}, "values": {"magnetic_order": "antiferromagnetic", "kind_of_order_is_decided_in_this_method": true, "net_moment_μB_per_formula_unit": 0.0, "site_moments_μB": {"Sc": [0.38, -0.38]}, "list_of_orders": [{"order": "the ground state's order (spins opposed in all of the Sc–Sc pairs at 3.26 Å and all at 6.03 Å)", "energy_meV_per_magnetic_atom": -23}, {"order": "spins opposed in none of the Sc–Sc pairs at 3.26 Å and all at 6.03 Å", "energy_meV_per_magnetic_atom": -15.3}, {"order": "parallel spins (0.1 μB on Y)", "energy_meV_per_magnetic_atom": 0}]}, "ground_state": {"method": "r²SCAN", "program": "dft", "energy_above_hull_meV_per_atom": 59}, "notes_on_the_results": {"notes": ["By their coarse meshes of k-points, the list's energies can be several meV off.", "Another structure of this formula, one from Alexandria in space group C2/m, lies 20 meV per atom below the crystal.", "Spins are opposed in all of the Sc–Sc pairs at 3.28 Å and in none at 3.41 Å. The spins form alternating (001) layers, 2.6 to 5.6 Å apart.", "This is the lowest state found from ten collinear starts. The list's distances and energies, per Sc, are from rougher runs with fewer k-points, on the structure relaxed from parallel spins. With the two compared states relaxed and with the full k-points, this state lies 26 meV per Sc below parallel spins. The list leaves out further states, from +7.1 up."]}}